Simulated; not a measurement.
{"formula": "InSb3S6", "space_group": "P2_1/m", "property": "infrared spectrum", "method": {"name": "r²SCAN+rVV10, from the harmonic vibrations at Γ and the Born charges, with the response to a field in r²SCAN", "program": "dft", "known_error": "In our tests of r²SCAN on 200 measured infrared and Raman lines of 41 crystals, half of the frequencies were within 1.6% and nine in ten within 7%, soft ones worst, but no intensity was compared with a measurement."}, "notes": ["By symmetry, the optical modes are 20Ag + 10Bg, seen in Raman spectra alone; and 9Au + 18Bu, seen in infrared spectra alone.", "Only a few kinds of bond are examined in naming a mode's motion, so it may also stretch others.", "The lines are at their harmonic, transverse frequencies. Stability away from Γ wasn't calculated. Intensities are areas, averaged over directions and for a mole of the formula as it's written. A relative one has the largest as 100, and is null where symmetry forbids the line. Brackets give the direction of the field that is absorbed. Only the main shares of the kinetic energy are given.", "The values leave out spin–orbit coupling.", "The remaining notes are on the crystal's structure and ground state.", "The gap in r²SCAN+rVV10 is typically 20 to 30% too narrow, by our tests."], "caution": "Some of these results are doubtful; see the notes after them.", "values": {"infrared_active_lines": 27, "strongest_line_cm-1": 209, "its_intensity_km_per_mol": 1021, "total_intensity_km_per_mol": 5023, "highest_polar_longitudinal_frequency_cm-1": 340, "lines": [{"frequency_cm-1": 13, "symmetry": "Au (∥ b)", "relative_intensity": 0, "raman_active": false, "kinetic_energy": "Sb 57%, S 34%"}, {"frequency_cm-1": 24, "symmetry": "Ag", "relative_intensity": null, "raman_active": true, "kinetic_energy": "Sb 68%, S 25%"}, {"frequency_cm-1": 32, "symmetry": "Bu (⊥ b)", "relative_intensity": 2, "raman_active": false, "kinetic_energy": "Sb 58%, S 27%, In 15%"}, {"frequency_cm-1": 36, "symmetry": "Bg", "relative_intensity": null, "raman_active": true, "kinetic_energy": "Sb 66%, S 21%"}, {"frequency_cm-1": 37, "symmetry": "Ag", "relative_intensity": null, "raman_active": true, "kinetic_energy": "In 47%, Sb 30%, S 23%"}, {"frequency_cm-1": 38, "symmetry": "Bu (⊥ b)", "relative_intensity": 0, "raman_active": false, "kinetic_energy": "Sb 72%, S 27%"}, {"frequency_cm-1": 44, "symmetry": "Au (∥ b)", "relative_intensity": 0, "raman_active": false, "kinetic_energy": "Sb 49%, S 26%, In 25%"}, {"frequency_cm-1": 52, "symmetry": "Ag", "relative_intensity": null, "raman_active": true, "kinetic_energy": "Sb 56%, S 30%"}, {"frequency_cm-1": 52, "symmetry": "Bg", "relative_intensity": null, "raman_active": true, "kinetic_energy": "In 45%, Sb 41%"}, {"frequency_cm-1": 53, "symmetry": "Au (∥ b)", "relative_intensity": 8, "raman_active": false, "kinetic_energy": "Sb 57%, In 24%, S 19%"}, {"frequency_cm-1": 53, "symmetry": "Bu (⊥ b)", "relative_intensity": 3, "raman_active": false, "kinetic_energy": "In 37%, S 33%, Sb 30%"}, {"frequency_cm-1": 55, "symmetry": "Bg", "relative_intensity": null, "raman_active": true, "kinetic_energy": "Sb 81%"}, {"frequency_cm-1": 58, "symmetry": "Ag", "relative_intensity": null, "raman_active": true, "kinetic_energy": "Sb 80%, S 16%"}, {"frequency_cm-1": 61, "symmetry": "Bg", "relative_intensity": null, "raman_active": true, "kinetic_energy": "Sb 82%"}, {"frequency_cm-1": 68, "symmetry": "Bu (⊥ b)", "relative_intensity": 11, "raman_active": false, "kinetic_energy": "Sb 68%, S 18%"}, {"frequency_cm-1": 76, "symmetry": "Ag", "relative_intensity": null, "raman_active": true, "kinetic_energy": "Sb 42%, In 33%, S 26%"}, {"frequency_cm-1": 82, "symmetry": "Ag", "relative_intensity": null, "raman_active": true, "kinetic_energy": "Sb 67%, S 31%"}, {"frequency_cm-1": 91, "symmetry": "Bu (⊥ b)", "relative_intensity": 3, "raman_active": false, "kinetic_energy": "Sb 51%, S 39%"}, {"frequency_cm-1": 102, "symmetry": "Au (∥ b)", "relative_intensity": 39, "raman_active": false, "kinetic_energy": "S 75%, Sb 25%", "motion": "stretches Sb–S"}, {"frequency_cm-1": 112, "symmetry": "Bu (⊥ b)", "relative_intensity": 20, "raman_active": false, "kinetic_energy": "S 63%, Sb 26%"}, {"frequency_cm-1": 113, "symmetry": "Ag", "relative_intensity": null, "raman_active": true, "kinetic_energy": "S 74%"}, {"frequency_cm-1": 114, "symmetry": "Au (∥ b)", "relative_intensity": 90, "raman_active": false, "kinetic_energy": "S 65%, Sb 34%"}, {"frequency_cm-1": 120, "symmetry": "Ag", "relative_intensity": null, "raman_active": true, "kinetic_energy": "In 46%, Sb 30%, S 25%"}, {"frequency_cm-1": 131, "symmetry": "Bu (⊥ b)", "relative_intensity": 0, "raman_active": false, "kinetic_energy": "Sb 39%, In 37%, S 24%"}, {"frequency_cm-1": 146, "symmetry": "Ag", "relative_intensity": null, "raman_active": true, "kinetic_energy": "S 60%, Sb 39%"}, {"frequency_cm-1": 147, "symmetry": "Bg", "relative_intensity": null, "raman_active": true, "kinetic_energy": "S 98%", "motion": "stretches Sb–S"}, {"frequency_cm-1": 151, "symmetry": "Bu (⊥ b)", "relative_intensity": 9, "raman_active": false, "kinetic_energy": "S 75%, Sb 25%"}, {"frequency_cm-1": 159, "symmetry": "Ag", "relative_intensity": null, "raman_active": true, "kinetic_energy": "Sb 65%, S 35%"}, {"frequency_cm-1": 173, "symmetry": "Bg", "relative_intensity": null, "raman_active": true, "kinetic_energy": "S 100%", "motion": "stretches In–S"}, {"frequency_cm-1": 194, "symmetry": "Au (∥ b)", "relative_intensity": 1, "raman_active": false, "kinetic_energy": "S 100%", "motion": "stretches Sb–S"}, {"frequency_cm-1": 207, "symmetry": "Bg", "relative_intensity": null, "raman_active": true, "kinetic_energy": "S 99%", "motion": "stretches Sb–S"}, {"frequency_cm-1": 207, "symmetry": "Ag", "relative_intensity": null, "raman_active": true, "kinetic_energy": "S 82%", "motion": "stretches Sb–S and In–S"}, {"frequency_cm-1": 209, "symmetry": "Bu (⊥ b)", "relative_intensity": 100, "raman_active": false, "kinetic_energy": "S 77%, Sb 17%", "motion": "stretches Sb–S"}, {"frequency_cm-1": 212, "symmetry": "Au (∥ b)", "relative_intensity": 28, "raman_active": false, "kinetic_energy": "S 95%", "motion": "stretches Sb–S"}, {"frequency_cm-1": 214, "symmetry": "Ag", "relative_intensity": null, "raman_active": true, "kinetic_energy": "S 79%, Sb 18%", "motion": "stretches Sb–S"}, {"frequency_cm-1": 217, "symmetry": "Bg", "relative_intensity": null, "raman_active": true, "kinetic_energy": "S 93%", "motion": "stretches Sb–S"}, {"frequency_cm-1": 218, "symmetry": "Bu (⊥ b)", "relative_intensity": 18, "raman_active": false, "kinetic_energy": "S 86%", "motion": "stretches In–S and Sb–S"}, {"frequency_cm-1": 227, "symmetry": "Au (∥ b)", "relative_intensity": 42, "raman_active": false, "kinetic_energy": "S 80%, Sb 20%", "motion": "stretches Sb–S"}, {"frequency_cm-1": 227, "symmetry": "Bg", "relative_intensity": null, "raman_active": true, "kinetic_energy": "S 81%, Sb 19%", "motion": "stretches Sb–S"}, {"frequency_cm-1": 236, "symmetry": "Bu (⊥ b)", "relative_intensity": 17, "raman_active": false, "kinetic_energy": "S 93%", "motion": "stretches Sb–S"}, {"frequency_cm-1": 256, "symmetry": "Ag", "relative_intensity": null, "raman_active": true, "kinetic_energy": "S 90%", "motion": "stretches Sb–S"}, {"frequency_cm-1": 259, "symmetry": "Bu (⊥ b)", "relative_intensity": 31, "raman_active": false, "kinetic_energy": "S 81%, Sb 15%", "motion": "stretches Sb–S"}, {"frequency_cm-1": 265, "symmetry": "Ag", "relative_intensity": null, "raman_active": true, "kinetic_energy": "S 91%", "motion": "stretches Sb–S"}, {"frequency_cm-1": 267, "symmetry": "Bu (⊥ b)", "relative_intensity": 10, "raman_active": false, "kinetic_energy": "S 86%", "motion": "stretches In–S"}, {"frequency_cm-1": 279, "symmetry": "Ag", "relative_intensity": null, "raman_active": true, "kinetic_energy": "S 94%", "motion": "stretches Sb–S"}, {"frequency_cm-1": 281, "symmetry": "Bu (⊥ b)", "relative_intensity": 4, "raman_active": false, "kinetic_energy": "S 82%, Sb 16%", "motion": "stretches Sb–S"}, {"frequency_cm-1": 285, "symmetry": "Ag", "relative_intensity": null, "raman_active": true, "kinetic_energy": "S 83%", "motion": "stretches In–S and Sb–S"}, {"frequency_cm-1": 287, "symmetry": "Au (∥ b)", "relative_intensity": 33, "raman_active": false, "kinetic_energy": "S 77%, In 23%", "motion": "stretches In–S"}, {"frequency_cm-1": 296, "symmetry": "Bg", "relative_intensity": null, "raman_active": true, "kinetic_energy": "S 79%, In 21%", "motion": "stretches In–S"}, {"frequency_cm-1": 298, "symmetry": "Ag", "relative_intensity": null, "raman_active": true, "kinetic_energy": "S 81%, Sb 17%", "motion": "stretches Sb–S"}, {"frequency_cm-1": 299, "symmetry": "Bu (⊥ b)", "relative_intensity": 12, "raman_active": false, "kinetic_energy": "S 89%", "motion": "stretches Sb–S"}, {"frequency_cm-1": 317, "symmetry": "Bu (⊥ b)", "relative_intensity": 3, "raman_active": false, "kinetic_energy": "S 82%"}, {"frequency_cm-1": 317, "symmetry": "Ag", "relative_intensity": null, "raman_active": true, "kinetic_energy": "S 87%"}, {"frequency_cm-1": 323, "symmetry": "Bu (⊥ b)", "relative_intensity": 4, "raman_active": false, "kinetic_energy": "S 81%, Sb 17%", "motion": "stretches Sb–S"}, {"frequency_cm-1": 329, "symmetry": "Ag", "relative_intensity": null, "raman_active": true, "kinetic_energy": "S 86%", "motion": "stretches Sb–S and In–S"}, {"frequency_cm-1": 336, "symmetry": "Ag", "relative_intensity": null, "raman_active": true, "kinetic_energy": "S 81%, Sb 17%", "motion": "stretches Sb–S"}, {"frequency_cm-1": 337, "symmetry": "Bu (⊥ b)", "relative_intensity": 3, "raman_active": false, "kinetic_energy": "S 80%, Sb 20%", "motion": "stretches Sb–S"}]}, "structure": {"cell": {"a": 12.281, "b": 3.746, "c": 12.401, "beta": 104.09}, "sites": [["In", "2e", 0.055, 0.25, 0.2737], ["Sb", "2e", 0.2428, 0.25, 0.5917], ["Sb", "2e", 0.5589, 0.25, 0.1437], ["Sb", "2e", 0.8386, 0.25, 0.9449], ["S", "2e", 0.0228, 0.25, 0.8869], ["S", "2e", 0.2344, 0.25, 0.1989], ["S", "2e", 0.2786, 0.25, 0.8033], ["S", "2e", 0.5981, 0.25, 0.9575], ["S", "2e", 0.6254, 0.25, 0.4225], ["S", "2e", 0.9477, 0.25, 0.5994]], "relaxed_in": "r²SCAN+rVV10", "starting_structure": "a calculated one from the Alexandria database"}, "ground_state": {"method": "r²SCAN+rVV10", "program": "dft", "energy_above_hull_meV_per_atom": 104, "magnetic_order": "none"}, "notes_on_the_results": {"notes": ["The second strongest line, at 114 cm⁻¹, is 90% as strong as the strongest, so a small error could make them change places.", "The Born charges, as means over directions and each element's atoms, are 3.26 for In, 3.63 for Sb and −2.36 for S. A line's dipole needn't follow from the mean Born charges, since their principal values run from 1.17 to 4.38 for In, from 1.10 to 5.63 for Sb and from −3.74 to −0.57 for S.", "The lowest vibration at Γ, at 13 cm⁻¹, is too near zero to tell whether the crystal would distort."]}, "run_times": {"this_property": ["r²SCAN+rVV10 finite-difference Γ-point phonons with their ground state (20 atoms, 42 k-points): 4.5 min on 16 vCPUs (AMD EPYC).", "r²SCAN DFPT permittivity and Born charges with their ground state (20 atoms, 42 k-points, further k-points of its own for the field's response): 1.9 min on 16 vCPUs (AMD EPYC).", "Together these used 1.7 vCPU-hours."]}}